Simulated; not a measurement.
{"formula": "RaSrAmSbO6", "space_group": "P-1", "property": "relaxed structure and formation energy", "method": {"name": "r²SCAN", "program": "dft", "known_error": "On compounds of Pa to Cm in our tests, with or without rVV10, it missed over 50 measured formation enthalpies by 0.07 to 0.08 eV per atom and 147 volumes by 2.2% on average."}, "notes": ["DFT took every step of the relaxation. No distortion of lower symmetry was looked for, except any that an order of spins or orbitals brings, so the crystal may be unstable against one.", "The values with spin–orbit coupling rest on a further run, with no atom moved and the spins started along c. All the others leave it out. With Pa to Cm we haven't tested the coupling's effect on the formation energy against measurement, and it can differ much between functionals and between programs.", "The hull is built from a list of measured and predicted phases of these elements, in the same method. Most of those were relaxed by a learned potential and then loosely by DFT, which in a few left the potential's cell as it was.", "In our tests the cohesive energies of Th to Cm missed by up to 1 eV per atom.", "The density takes Am's mass number as 243.", "A label such as Am1 counts that element's sites, in the structure's order.", "Nearly all the compounds of Am and Ra from which the hull is built are copies of like elements' compounds, so a missing competing phase is likelier than usual.", "A partly filled 5f shell has several states in r²SCAN, and a calculation can end in one that is up to 0.1 eV per atom above the lowest, with another gap and another ranking of the magnetic orders. In our tests against measurement, r²SCAN bound trivalent americium too weakly, by about 0.8 eV for each Am atom, and tetravalent by 0.4. So it can make americium divalent where it really isn't.", "The moments on americium are the spins alone, without the orbital moment. In trivalent americium, the usual kind, the orbital moment cancels the spin, so americium may really have no moment.", "Radium and americium have no stable isotopes, so this crystal is radioactive.", "Its two gaps alone don't show whether spin–orbit coupling has inverted the bands.", "With spin–orbit coupling a gap in r²SCAN is usually too narrow, unless the bands are inverted, so it needn't be nearer the real one than the gap without.", "r²SCAN can choose the wrong magnetic order, or give one to a crystal that really has none."], "values": {"formation_energy_eV_per_atom": -2.677, "energy_above_hull_meV_per_atom": 28, "cohesive_energy_eV_per_atom": 5.19, "band_gap_eV": 0.43, "gap_is_direct": false, "least_direct_gap_eV": 0.58, "density_g_per_cm3": 8.29, "volume_Å3_per_atom": 15.52, "magnetic_order": "ferromagnetic", "kind_of_order_is_decided_in_this_method": true, "net_moment_μB_per_formula_unit": 6.0, "formation_energy_with_spin_orbit_eV_per_atom": -2.689, "band_gap_with_spin_orbit_eV": 0.27, "dimensions_of_bonding": 3, "is_polar": false, "nearest_neighbours_Å": {"Sb–O": 2.0, "Am–O": 2.3, "Sr–O": 2.63, "Ra–O": 2.83}, "neighbours": {"Ra": "11 O at 2.83 to 3.37 Å [1 more O at 3.50 Å]", "Sr": "12 O at 2.63 to 3.44 Å [distorted SrO₁₂ cuboctahedron]", "Am1 and Am2": "6 O at 2.30 to 2.35 Å [AmO₆ octahedron, angles 84 to 96°]", "Sb1 and Sb2": "6 O at 2.00 to 2.01 Å [SbO₆ octahedron]", "O1": "1 Sb at 2.01 Å, 1 Am at 2.31 Å, 1 Sr at 2.63 Å and 2 Ra at 3.02 and 3.08 Å", "O2": "1 Sb at 2.00 Å, 1 Am at 2.30 Å, 2 Ra at 2.83 and 3.08 Å and 2 Sr at 2.88 and 3.29 Å", "O3": "1 Sb at 2.00 Å, 1 Am at 2.30 Å, 2 Ra at 2.85 and 2.96 Å and 2 Sr at 3.00 and 3.26 Å", "O4 and O6": "1 Sb at 2.00 Å, 1 Am at 2.31 to 2.34 Å, 2 Sr (1 at 2.64 to 2.74 and 1 at 3.16 to 3.43 Å) and 2 Ra (1 at 2.83 to 2.86 and 1 at 3.28 to 3.37 Å)", "O5": "1 Sb at 2.01 Å, 1 Am at 2.35 Å, 2 Sr at 2.65 and 3.03 Å and 1 Ra at 2.94 Å"}, "shortest_distances_of_other_pairs_Å": {"Sr–Sb": 3.58, "Sr–Am": 3.61, "Ra–Am": 3.64, "Ra–Sb": 3.65}, "lowest_mixture_of_other_formulas": [{"formula": "Ra2AmSbO6", "space_group": "Fm-3m", "share_of_atoms": 0.5, "formation_energy_eV_per_atom": -2.68, "structure_is_by_analogy": true}, {"formula": "Sr2AmSbO6", "space_group": "P2_1/c", "share_of_atoms": 0.5, "formation_energy_eV_per_atom": -2.73, "structure_is_by_analogy": true}], "energy_above_that_mixture_meV_per_atom": 28}, "structure": {"cell": {"a": 6.059, "b": 6.036, "c": 8.487, "alpha": 90.25, "beta": 90.49, "gamma": 89.99}, "sites": [["Ra", "2i", 0.0029, 0.5083, 0.7492], ["Sr", "2i", 0.4985, 0.0197, 0.7517], ["Am", "1a", 0, 0, 0], ["Am", "1h", 0.5, 0.5, 0.5], ["Sb", "1b", 0, 0, 0.5], ["Sb", "1e", 0.5, 0.5, 0], ["O", "2i", 0.0686, -0.0129, 0.2685], ["O", "2i", 0.2232, 0.2416, 0.5242], ["O", "2i", 0.2478, 0.2875, 0.9895], ["O", "2i", 0.2459, 0.7854, 0.5403], ["O", "2i", 0.3008, 0.7606, 0.9587], ["O", "2i", 0.4595, 0.5456, 0.2316]], "relaxed_in": "r²SCAN", "before_relaxation": {"source": "a guess, made by putting other elements into another crystal's structure, with its cell estimated from like compounds, by learned potentials and a fit to DFT's volumes", "space_group": "P-1", "cell": {"a": 6.043, "b": 6.057, "c": 8.544, "alpha": 90.39, "beta": 90.42, "gamma": 90.05}, "sites": [["Ra", "2i", 0.0044, 0.52, 0.75], ["Sr", "2i", 0.4939, 0.0299, 0.7526], ["Am", "1a", 0, 0, 0], ["Am", "1h", 0.5, 0.5, 0.5], ["Sb", "1b", 0, 0, 0.5], ["Sb", "1e", 0.5, 0.5, 0], ["O", "2i", 0.0784, 0.002, 0.2696], ["O", "2i", 0.2036, 0.2597, 0.534], ["O", "2i", 0.2392, 0.2968, 0.9742], ["O", "2i", 0.2613, 0.8002, 0.5426], ["O", "2i", 0.3056, 0.7671, 0.9595], ["O", "2i", 0.443, 0.5341, 0.2309]]}}, "notes_on_the_results": {"notes": ["Through its 11 O, Ra shares faces with 1 Ra, 4 Sr, 3 Am and 3 Sb, edges with 1 Ra, 1 Am and 1 Sb, and corners with 4 Ra and 7 Sr. Through its 12 O, Sr shares faces with 4 Ra, 2 Sr, 4 Am and 4 Sb, and corners with 7 Ra and 4 Sr. Through its 6 O, Am1 shares faces with 2 Ra and 4 Sr, edges with 2 Ra, and corners with 6 Sb. Through its 6 O, Am2 shares faces with 4 Ra and 4 Sr, and corners with 6 Sb. Through its 6 O, Sb1 shares faces with 4 Ra and 4 Sr, and corners with 6 Am. Through its 6 O, Sb2 shares faces with 2 Ra and 4 Sr, edges with 2 Ra, and corners with 6 Am.", "The formation energy is relative to bcc Ra, fcc Sr (ferromagnetic in r²SCAN, unlike the real metal; the moments lower that metal by about 8 meV per Sr atom), distorted double hcp Am (antiferromagnetic in r²SCAN, unlike the real metal), rhombohedral Sb and O₂ molecules.", "Another structure of this formula, one built by analogy with a form of BaSrNdSbO₆, in space group P222, lies 1 meV per atom below the crystal, which counts as a tie, and has nearly the same volume.", "The relaxed crystal is itself among the listed phases, one built by analogy with a form of BaSrNdSbO₆.", "The band gap is indirect, from the zone-boundary point k = (0.5, 0, −0.5) to the zone-boundary point k = (0, 0.5, 0). Both edges of the gap belong to the majority spin. The least direct gap within one spin lies at the zone-boundary point k = (0, 0.5, 0). r²SCAN puts the filled 5f levels of americium too high and the empty ones too low, so the real gap may be much wider than r²SCAN's, as it was by 1.5 to 2 eV in our tests of three dioxides. Here k is in the reciprocal axes of the conventional cell."]}, "run_times": {"relaxation_and_ground_state": ["r²SCAN single point, 21 runs (spin-polarised): from 54 s (20 atoms, 64 k-points, light settings) to 35 min (80 atoms, 36 k-points) on 16 vCPUs (Intel Xeon), summing to 1.7 h.", "r²SCAN relaxation (20 atoms, 64 k-points, spin-polarised, 9 steps): 6.8 min on 16 vCPUs (Intel Xeon).", "r²SCAN single point with band energies, 4 runs (20 atoms, spin-polarised): from 75 s (36 k-points, bands at 20 k-points) to 5.9 min (144 k-points, bands at 226 k-points) on 16 vCPUs (Intel Xeon), summing to 16 min.", "r²SCAN+SOC single point with band energies, 2 runs (20 atoms, 36 k-points): 8.1 min (bands at 20 k-points) and 24 min (with a search for the band edges over many further k-points) on 16 vCPUs (Intel Xeon).", "Together these used 41 vCPU-hours."]}}